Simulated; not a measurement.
{"formula": "W3MoCr4", "space_group": "P4/mmm", "property": "electric field gradients and quadrupole couplings", "method": {"name": "r²SCAN", "program": "dft", "known_error": "In our tests on 74 crystals, none a known magnet or with a U, 83 quadrupole couplings lay typically 10% from the measured ones, but small ones can be far off, and in four salts with nearly degenerate d orbitals Fe's Mössbauer splittings were mostly 1.6 to 3 times too large."}, "notes": ["The gradients are for atoms at rest. Vzz is the tensor's principal value of largest size. A coupling is the size of eQVzz/h, for the isotope's tabulated quadrupole moment Q (Stone, IAEA, INDC(NDS)-0833, 2021). A site's number counts its element's sites in the structure's order.", "Spin–orbit coupling is left out, which can move the gradients at and beside W. In our tests it moved some heavy elements' by next to nothing, and Bi's in Bi₂Se₃ by over half.", "We haven't compared a gradient at W1 with measurement, so the known error doesn't cover it.", "The gradients are those of the magnetic state, whose order, uneven filling of the orbitals or slight distortion can give a site a gradient or an asymmetry that the structure's symmetry forbids. Where it makes a site's atoms differ, the largest is given. An NQR line leaves out the hyperfine field of that order, which would split it.", "The remaining notes are on the crystal's structure and ground state.", "r²SCAN puts the magnetic metals Cr, Fe and Co too low in energy beside many of their compounds, so one that has been made can seem unstable, most of all where that element is among its competing phases."], "caution": "Some of these results are doubtful; see the notes after them.", "structure": {"cell": {"a": 3.009, "c": 12.046}, "sites": [["W", "1a", 0, 0, 0], ["W", "2g", 0, 0, 0.2501], ["Mo", "1b", 0, 0, 0.5], ["Cr", "2h", 0.5, 0.5, 0.125], ["Cr", "2h", 0.5, 0.5, 0.3754]], "relaxed_in": "r²SCAN", "starting_structure": "a calculated one from the Alexandria database"}, "values": {"sites": {"W1": {"Vzz_1e21_V_per_m2": 0.57, "asymmetry": 0.0}, "W2": {"Vzz_1e21_V_per_m2": null}, "Mo": {"Vzz_1e21_V_per_m2": null}, "Cr1": {"Vzz_1e21_V_per_m2": 0.08, "asymmetry": 0.0, "Vzz_axis": "along c", "isotope": "53Cr", "quadrupole_coupling_size_MHz": 0.296, "highest_NQR_line_MHz": 0.148}, "Cr2": {"Vzz_1e21_V_per_m2": -0.03}}}, "ground_state": {"method": "r²SCAN", "program": "dft", "energy_above_hull_meV_per_atom": 157, "magnetic_order": "ferrimagnetic", "kind_of_order_is_decided_in_this_method": false}, "notes_on_the_results": {"notes": ["In 10²¹ V/m², Vzz comes out as −0.01 (asymmetry 0.00) at W2 and −0.2 (asymmetry 0.00) at Mo. That isn't given as a value, since it changes much with the k-points.", "At Cr1, a coarser mesh of k-points changes the gradient by 29%.", "At Cr2, a coarser mesh of k-points changes the gradient by 81%.", "By Löwdin's projections, Cr1's d orbitals hold 5.26 electrons, and dxy + dx²−y² − (dxz + dyz)/2 − dz² is 0.00, with z along the axis of Vzz; Cr2's d orbitals hold 5.22 electrons, and dxy + dx²−y² − (dxz + dyz)/2 − dz² is 0.00, with z along the axis of Vzz. These counts move charge from anions to cations, so they compare only between sites with like neighbours, and to about 0.03 electron. A positive imbalance makes Vzz more positive, but uneven p orbitals, which aren't counted, often outweigh it.", "At W1, a coarser mesh of k-points may change the gradient by up to a quarter, or by 0.04 × 10²¹ V/m² where it is small.", "At Cr2 the asymmetry comes out as 0.00, with Vzz along c, and 53Cr's coupling and highest NQR line as 0.115 and 0.058 MHz. Only Vzz is given as a value, and it shows only that the gradient is near zero, since in a metal so small a one may be mostly the k-mesh's noise.", "The remaining notes are on the crystal's structure and ground state.", "The magnetic order is undecided, since the lowest states are too close to rank with confidence. DFT often gives a metal weak moments that the real one lacks, so this one's may not be real."]}, "run_times": {"this_property": ["r²SCAN single point with electric field gradients, 2 runs (8 atoms, spin-polarised): 57 s (1,734 k-points) and 81 s (3,610 k-points) on 16 vCPUs.", "r²SCAN single point (8 atoms, 768 k-points, spin-polarised): 1.7 min on 4 vCPUs (AMD EPYC).", "Together these used 44 vCPU-minutes."]}}